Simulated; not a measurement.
{"formula": "MoNi2Au", "space_group": "P4/mmm", "property": "plasma frequency and Fermi velocity", "method": {"name": "r²SCAN", "program": "The DFT code and BoltzTraP2 26.3.1", "known_error": "In our tests on 28 metals, its plasma frequencies missed the measured ones by 13% in the median and were mostly too high, most of all in the magnets Fe and FeSn, at 1.7 and 2.6 times the measured."}, "notes": ["BoltzTraP2 interpolated the bands from 845 irreducible k-points. The sums over the Fermi surface are at 300 K, without spin–orbit coupling. The plasma frequency is Drude's, unscreened. All electrons are taken to have one mean free path λ, which isn't calculated. Correlations that make electrons heavier are left out."], "values": {"plasma_frequency_eV": 5.92, "rms_fermi_velocity_1e5_m_per_s": 5.47, "resistivity_times_mean_free_path_1e-16_ohm_m2": 8.31, "lowest_plasma_frequency_eV": 5.32, "highest_plasma_frequency_eV": 6.2, "resistivity_times_mean_free_path_along_best_axis_1e-16_ohm_m2": 7.6, "resistivity_times_mean_free_path_along_worst_axis_1e-16_ohm_m2": 10.2}, "structure": {"cell": {"a": 2.692, "c": 7.42}, "sites": [["Mo", "1a", 0, 0, 0], ["Ni", "2h", 0.5, 0.5, 0.2376], ["Au", "1b", 0, 0, 0.5]], "relaxed_in": "r²SCAN", "starting_structure": "a calculated one from the Alexandria database"}, "ground_state": {"method": "r²SCAN", "program": "dft", "energy_above_hull_meV_per_atom": 95, "magnetic_order": "none"}, "notes_on_the_results": {"notes": ["The plasma frequency is 6.20 eV in the ab plane and 5.32 along c, with a root mean square of 5.92. On their own k-mesh, these sums have 0.60 states per eV and atom at the Fermi level.", "The resistivity times λ is 7.60 × 10⁻¹⁶ Ω m² in the ab plane and 10.2 along c, with a harmonic mean of 8.31."]}, "run_times": {"this_property": ["r²SCAN single point with band energies, 5 runs (4 atoms, 800 k-points): from 8 s (bands at 140 k-points) to 23 s (bands at 320 k-points) on 4 vCPUs (Intel Xeon), summing to 81 s.", "BoltzTraP2, band interpolation and Boltzmann transport, 3 runs (4 atoms): from 11 s (7 bands, 140 irreducible k-points) to 15 s (8 bands, 845 irreducible k-points) on 4 vCPUs (AMD EPYC), summing to 40 s.", "Together these used 8.1 vCPU-minutes."]}}